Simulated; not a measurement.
{"formula": "Hf2PTe2", "space_group": "R-3m", "property": "one free layer's structure and bands, and the energy to peel it off the crystal", "method": {"name": "r²SCAN+rVV10", "program": "dft", "known_error": "In our tests its exfoliation energies lay within the wide scatter of measurements for three crystals and 35% under the one measurement for a fourth, and of gapless layers only graphene has been compared, whose work function it put 0.3 eV too low."}, "notes": ["The layer's values leave out spin–orbit coupling.", "The shortest contact between the crystal's layers is Te–Te.", "The layer was relaxed with about 14 Å of vacuum between its images, keeping its symmetry, and wasn't tested for distortions or unstable vibrations. Its cell is converged to about 0.3% by its stress, with any steps made between relaxations in fixed cells.", "The space group and the ground state are the bulk crystal's, as are the sizes of the errors in the later notes, though their warnings about the method hold for the layer too."], "structure": {"free_layer": {"layer_group_in_its_standard_setting": "p-3m1", "cell": {"a": 3.805, "b": 3.805, "gamma": 120.0}, "columns": ["element", "x", "y", "height_Å"], "atoms": [["Hf", 0.6667, 0.3333, -1.418], ["Hf", 0.3333, 0.6667, 1.418], ["P", 0.0, 0.0, 0.0], ["Te", 0.3333, 0.6667, -3.268], ["Te", 0.6667, 0.3333, 3.268]], "relaxed_in": "r²SCAN+rVV10"}, "bulk_crystal": {"cell": {"a": 3.805, "c": 29.564}, "sites": [["Hf", "6c", 0, 0, 0.3814], ["P", "3a", 0, 0, 0], ["Te", "6c", 0, 0, 0.2228]], "relaxed_in": "r²SCAN+rVV10", "starting_structure": "a calculated one, made by putting other elements into a structure from the Materials Project or the Crystallography Open Database and relaxing it with the learned potential PET-OMat"}}, "values": {"exfoliation_energy_meV_per_Å2": 22.4, "exfoliation_energy_meV_per_atom": 56, "layer_band_gap_eV": 0.0, "layer_states_at_fermi_level_per_eV_per_atom": 0.28, "layer_work_function_eV": 5.02, "layer_magnetic_order": "none", "layer_thickness_between_outermost_nuclei_Å": 6.54, "layer_strain_when_freed_percent": 0.0, "layer_spacing_in_the_crystal_Å": 9.85, "shortest_contact_between_layers_Å": 3.98}, "ground_state": {"method": "r²SCAN+rVV10", "program": "dft", "energy_above_hull_meV_per_atom": 0, "magnetic_order": "none"}, "run_times": {"this_property": ["r²SCAN+rVV10 single point, 8 runs (5 atoms): from 6 s (225 k-points, cell with vacuum) to 53 s (1,575 k-points) on 4 vCPUs (AMD EPYC), summing to 2.8 min.", "r²SCAN+rVV10 single point (5 atoms, 1,575 k-points): 24 s on 16 vCPUs (AMD EPYC).", "r²SCAN+rVV10 relaxation in a fixed cell, 2 runs (5 atoms, 225 k-points, cell with vacuum, 4 steps): 9 s each on 16 vCPUs (AMD EPYC).", "r²SCAN+rVV10 single point with band energies (5 atoms, 225 k-points, bands at 115 k-points, cell with vacuum): 9 s on 16 vCPUs (AMD EPYC).", "Together these used 25 vCPU-minutes."]}}